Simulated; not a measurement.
{"formula": "CaScF5", "space_group": "Immm", "property": "infrared spectrum", "method": {"name": "r²SCAN, from the harmonic vibrations at Γ and the Born charges", "program": "dft", "known_error": "In our tests of r²SCAN on 200 measured infrared and Raman lines of 41 crystals, half of the frequencies were within 1.6% and nine in ten within 7%, soft ones worst, but no intensity was compared with a measurement."}, "notes": ["By symmetry, the optical modes are 2Ag + B1g + B2g + 2B3g, seen in Raman spectra alone; and 4B1u + 4B2u + 4B3u, seen in infrared spectra alone.", "Only a few kinds of bond are examined in naming a mode's motion, so it may also stretch others.", "The lines are at their harmonic, transverse frequencies. Stability away from Γ wasn't calculated. Intensities are areas, averaged over directions and for a mole of the formula as it's written. A relative one has the largest as 100, and is null where symmetry forbids the line. Brackets give the direction of the field that is absorbed. Only the main shares of the kinetic energy are given.", "The remaining notes are on the crystal's structure and ground state.", "The gap of a halide in r²SCAN is typically 25 to 35% too narrow, by our tests."], "caution": "Some of these results are doubtful; see the notes after them.", "values": {"infrared_active_lines": 12, "strongest_line_cm-1": 491, "its_intensity_km_per_mol": 843, "total_intensity_km_per_mol": 2749, "highest_polar_longitudinal_frequency_cm-1": 669, "lines": [{"frequency_cm-1": 32, "symmetry": "B2u (∥ b)", "relative_intensity": 12, "raman_active": false, "kinetic_energy": "F 75%, Ca 25%"}, {"frequency_cm-1": 43, "symmetry": "B3g", "relative_intensity": null, "raman_active": true, "kinetic_energy": "F 100%"}, {"frequency_cm-1": 110, "symmetry": "B3u (∥ a)", "relative_intensity": 9, "raman_active": false, "kinetic_energy": "F 59%, Ca 39%"}, {"frequency_cm-1": 111, "symmetry": "B2u (∥ b)", "relative_intensity": 17, "raman_active": false, "kinetic_energy": "F 75%, Ca 21%"}, {"frequency_cm-1": 147, "symmetry": "B2g", "relative_intensity": null, "raman_active": true, "kinetic_energy": "F 100%"}, {"frequency_cm-1": 152, "symmetry": "B1u (∥ c)", "relative_intensity": 0, "raman_active": false, "kinetic_energy": "F 98%"}, {"frequency_cm-1": 168, "symmetry": "B3u (∥ a)", "relative_intensity": 1, "raman_active": false, "kinetic_energy": "Sc 41%, F 39%, Ca 20%"}, {"frequency_cm-1": 216, "symmetry": "B1u (∥ c)", "relative_intensity": 20, "raman_active": false, "kinetic_energy": "F 72%, Ca 18%"}, {"frequency_cm-1": 218, "symmetry": "B1g", "relative_intensity": null, "raman_active": true, "kinetic_energy": "F 100%"}, {"frequency_cm-1": 231, "symmetry": "B3g", "relative_intensity": null, "raman_active": true, "kinetic_energy": "F 100%"}, {"frequency_cm-1": 234, "symmetry": "B3u (∥ a)", "relative_intensity": 41, "raman_active": false, "kinetic_energy": "F 71%, Ca 19%"}, {"frequency_cm-1": 273, "symmetry": "B2u (∥ b)", "relative_intensity": 3, "raman_active": false, "kinetic_energy": "F 49%, Ca 30%, Sc 21%"}, {"frequency_cm-1": 348, "symmetry": "B1u (∥ c)", "relative_intensity": 3, "raman_active": false, "kinetic_energy": "Ca 57%, Sc 34%"}, {"frequency_cm-1": 422, "symmetry": "B2u (∥ b)", "relative_intensity": 58, "raman_active": false, "kinetic_energy": "Sc 50%, F 49%", "motion": "stretches Sc–F"}, {"frequency_cm-1": 433, "symmetry": "Ag", "relative_intensity": null, "raman_active": true, "kinetic_energy": "F 100%", "motion": "stretches Sc–F"}, {"frequency_cm-1": 491, "symmetry": "B1u (∥ c)", "relative_intensity": 100, "raman_active": false, "kinetic_energy": "F 68%, Sc 31%", "motion": "stretches Sc–F"}, {"frequency_cm-1": 547, "symmetry": "Ag", "relative_intensity": null, "raman_active": true, "kinetic_energy": "F 100%", "motion": "stretches Sc–F"}, {"frequency_cm-1": 551, "symmetry": "B3u (∥ a)", "relative_intensity": 60, "raman_active": false, "kinetic_energy": "F 78%, Sc 22%", "motion": "stretches Sc–F"}]}, "structure": {"cell": {"a": 3.984, "b": 6.712, "c": 8.342}, "sites": [["Ca", "2a", 0, 0, 0], ["Sc", "2c", 0.5, 0.5, 0], ["F", "2d", 0.5, 0, 0.5], ["F", "4h", 0, 0.3028, 0.5], ["F", "4i", 0, 0, 0.2619]], "relaxed_in": "r²SCAN", "starting_structure": "a calculated one from the Alexandria database"}, "ground_state": {"method": "r²SCAN", "program": "dft", "energy_above_hull_meV_per_atom": 56, "magnetic_order": "none"}, "notes_on_the_results": {"notes": ["The Born charges, as means over directions and each element's atoms, are 2.45 for Ca, 3.62 for Sc and −1.21 for F. A line's dipole needn't follow from the mean Born charges, since their principal values run from −2.46 to −0.60 for F.", "The polar mode at 32 cm⁻¹ is so soft that a small error in the forces would move it far."]}, "run_times": {"this_property": ["r²SCAN DFPT Γ-point phonons, permittivity and Born charges with their ground state (7 atoms, 96 k-points, further k-points of its own for the field's response): 25 s on 16 vCPUs (Intel Xeon)."]}}